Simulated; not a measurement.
{"formula": "KNpO2(CO3)", "space_group": "P6_3/mmc", "property": "Mössbauer parameters", "of": {"nucleus": "237Np"}, "method": {"name": "r²SCAN", "program": "dft", "known_error": "In our tests its isomer shifts missed 6 measured ones by 6 mm/s on average, of a range of 92."}, "notes": ["The parameters are for atoms at rest. They are calculated with harder PAW data than usual. Velocities are for the γ ray of 59.54 keV. They are calculated without the U, on the structure and in the magnetic order that r²SCAN+U gave. The coupling is eQVzz, for the ground level's tabulated quadrupole moment Q of +3886 mb (Stone, IAEA, INDC(NDS)-0833, 2021).", "The isomer shift is against NpAl₂, from the density at the nucleus by a straight line that is fitted to the measured shifts of 6 sites. So few sites, of which only one is in a metal, make the known error itself unsure. The one of Np(VI) was missed by 16 mm/s when it was left out of the fit. We haven't compared this nucleus's calculated couplings with measured ones.", "Spin–orbit coupling is left out, which can move the gradients at and beside Np. In our tests it moved some heavy elements' by next to nothing, and Bi's in Bi₂Se₃ by over half.", "The gradients are those of the magnetic state, whose order, uneven filling of the orbitals or slight distortion can give a site a gradient or an asymmetry that the structure's symmetry forbids.", "The remaining notes are on the crystal's structure and ground state.", "The ground state's moments on neptunium are the spins alone, without the orbital moments that spin–orbit coupling brings. The real moments on neptunium, and their order, may be quite different, or they may vanish.", "r²SCAN+U can choose the wrong magnetic order, or give one to a crystal that really has none."], "caution": "The crystal's structure or ground state is in some doubt; see the notes after the results.", "structure": {"cell": {"a": 5.117, "c": 10.021}, "sites": [["K", "2a", 0, 0, 0], ["Np", "2c", "1/3", "2/3", 0.25], ["C", "2d", "1/3", "2/3", 0.75], ["O", "4f", "1/3", "2/3", 0.0689], ["O", "6h", 0.8115, 0.623, 0.25]], "relaxed_in": "r²SCAN+U (U = 1 eV on Np)", "starting_structure": "a calculated one, made by putting other elements into a structure from the Materials Project or the Crystallography Open Database and relaxing it with the learned potential PET-OMat"}, "values": {"sites": {"Np": {"isomer_shift_mm_per_s": -17, "quadrupole_coupling_mm_per_s": null}}}, "ground_state": {"method": "r²SCAN+U", "program": "dft", "energy_above_hull_meV_per_atom": 0, "magnetic_order": "antiferromagnetic", "kind_of_order_is_decided_in_this_method": false}, "notes_on_the_results": {"notes": ["At Np the calculation gives a quadrupole coupling eQVzz of +144.22 mm/s, from Vzz = +73.7 along c (towards a neighbouring O) and η = 0.04, with Vzz in 10²¹ V/m².", "No quadrupole coupling is given as a value, since the f shell may be partly filled, and this calculation can't be relied on for which of its orbitals are filled.", "No hyperfine field is given, since at Np it usually comes mostly from the 5f electrons' orbital moment, which needs spin–orbit coupling.", "The remaining notes are on the crystal's structure and ground state.", "The magnetic order is undecided, since the lowest states are too close to rank with confidence.", "An order of the f orbitals strains the crystal by up to 0.3% and shifts atoms by up to 0.02 Å, which is averaged out in the structure that is given.", "The electrons with a U may settle in several states, and this is the lowest that a search found in this cell."]}, "run_times": {"this_property": ["r²SCAN single point (16 atoms, 42 k-points, spin-polarised): 93 s on 4 vCPUs (Intel Xeon).", "r²SCAN single point (16 atoms, 180 k-points, spin-polarised): 67 s on 16 vCPUs (Intel Xeon).", "r²SCAN single point with electric field gradients (16 atoms, 180 k-points, spin-polarised, 800 eV cutoff): 2.7 min on 16 vCPUs (Intel Xeon).", "Together these used 67 vCPU-minutes."]}}